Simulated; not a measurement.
{"formula": "BaLaSe2F", "space_group": "P4/nmm", "property": "dielectric response", "method": {"name": "r²SCAN perturbation theory for the field, and r²SCAN+rVV10 finite displacements for the vibrations, at 0 K", "program": "dft", "known_error": "In our tests against measurements, in r²SCAN, electronic permittivities of main-group and closed-shell compounds were typically 4% too high (65 crystals)."}, "notes": ["In our tests on crystals that have gaps under 1.5 eV and no Pb or Bi, the electronic permittivity was up to 40% off.", "The indices and the reflectance, at normal incidence, hold well below the gap and above the vibrations, and the polarisability is by Clausius and Mossotti's relation. A single permittivity is a mean over directions, and the single index and the reflectance follow from the mean electronic permittivity. The principal indices are listed lowest first, and the birefringence is their spread.", "Tensors have x along a and y in the plane of a and b, and a Born tensor is that of the atom at its site's listed position, with a row for each direction of the field. An element's sites are numbered in the structure's order.", "The listed frequencies are harmonic, at Γ and transverse, with each degenerate set given once. Stability away from Γ wasn't calculated."], "caution": "Some of these results are doubtful; see the notes after them.", "values": {"static_permittivity": null, "electronic_permittivity": 5.01, "ionic_permittivity": null, "refractive_index": 2.24, "principal_refractive_indices": [2.19, 2.264, 2.264], "birefringence": 0.074, "reflectance_below_the_gap": 0.146, "electronic_polarisability_Å3_per_formula_unit": 19.2, "static_permittivity_tensor": null, "electronic_permittivity_tensor": [[5.12, 0, 0], [0, 5.12, 0], [0, 0, 4.8]], "born_charges_e": [{"site": "Ba", "mean": 3.05, "tensor": [[2.72, 0, 0], [0, 2.72, 0], [0, 0, 3.69]]}, {"site": "La", "mean": 3.55, "tensor": [[3.76, 0, 0], [0, 3.76, 0], [0, 0, 3.13]]}, {"site": "Se1", "mean": -2.59, "tensor": [[-3.19, 0, 0], [0, -3.19, 0], [0, 0, -1.38]]}, {"site": "Se2", "mean": -2.19, "tensor": [[-1.87, 0, 0], [0, -1.87, 0], [0, 0, -2.82]]}, {"site": "F", "mean": -1.82, "tensor": [[-1.42, 0, 0], [0, -1.42, 0], [0, 0, -2.62]]}], "infrared_active_frequencies_cm-1": [5, 60, 100, 125, 137, 203, 209, 309], "permittivity_that_each_adds": null, "other_optical_frequencies_cm-1": [40, 59, 81, 107, 110, 132, 132, 216, 248, 252], "highest_polar_longitudinal_frequency_cm-1": 344}, "structure": {"origin_choice": 2, "cell": {"a": 4.346, "c": 14.874}, "sites": [["Ba", "2c", 0.25, 0.25, 0.1003], ["La", "2c", 0.25, 0.25, 0.6222], ["Se", "2c", 0.25, 0.25, 0.406], ["Se", "2c", 0.25, 0.25, 0.8049], ["F", "2a", 0.75, 0.25, 0]], "relaxed_in": "r²SCAN+rVV10", "starting_structure": "a calculated one from the Alexandria database"}, "ground_state": {"method": "r²SCAN+rVV10", "program": "dft", "energy_above_hull_meV_per_atom": 115, "magnetic_order": "none"}, "notes_on_the_results": {"notes": ["The least direct gap is only 0.53 eV in r²SCAN+rVV10, whose gaps are usually too narrow, so the electronic permittivity and the figures that grow with it may be too large. In our tests r²SCAN's ε∞ was 7% above measurement in GaAs, but 29% in Cu₂O, whose band edge has d states.", "The static permittivity is too unsure to count as a result. A polar vibration, at 5 cm⁻¹, is too near zero to tell whether the crystal would distort, since for such a vibration a real frequency under 20 cm⁻¹ can't be told from an imaginary one. As calculated, the static permittivity would be 112 in the plane of a and b and 13.2 along c, with a mean of 79.0. The polar vibrations' mean frequency, weighted by what each adds and taken over inverse squares, is only roughly 6 cm⁻¹.", "The lowest optical vibration's kinetic energy is 38% La, 32% Se and 27% Ba, and the highest one's 75% F and 11% Se.", "The structure's symmetry forbids piezoelectricity.", "The remaining notes are on the crystal's structure and ground state.", "At its size, the gap in r²SCAN+rVV10 is typically 20 to 40% too narrow, by our tests, and can be under half the real one."]}, "run_times": {"this_property": ["r²SCAN+rVV10 finite-difference Γ-point phonons with their ground state, 2 runs (10 atoms): 1.8 min (144 k-points) and 6.6 min (588 k-points) on 16 vCPUs (Intel Xeon).", "r²SCAN DFPT permittivity and Born charges with their ground state (10 atoms, 144 k-points, 400-point k-mesh for the density and further k-points of its own for the field's response): 70 s on 16 vCPUs (Intel Xeon).", "Together these used 2.5 vCPU-hours."]}}